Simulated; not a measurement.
{"material": "amorphous Si₆₄B₃₆ at 2.189 g/cm³", "family": "covalent amorphous films", "design": {"base": "B", "second": "Si", "second_percent": 64, "third": null, "third_percent": 0, "fourth": null, "fourth_percent": 0, "packing": 93}, "nominal_atomic_percent": {"B": 36.0, "Si": 64.0}, "method": "One cell of this glass, which learned potentials quenched from the melt and DFT then relaxed. One cell's values scatter about the glass's. Springs hindered gas molecules from forming while it was hot, and where there is Si they also hinder any O from bonding to C or H. The density is an input. So fast a quench leaves far more dangling bonds than a real film has, and the composition may really crystallise or unmix. VASP then calculated the cells in r²SCAN+rVV10 at one k-point, without spin. A cell counts as relaxed if no force is over 0.15 eV/Å. A learned potential proposes how the ions follow a strain or a field, and directions in which it slides are pinned. That can leave one cell's modulus a fifth too high. The moduli are Voigt's averages, an upper bound. Neighbours are counted within 0.4 Å of the sum of their covalent radii but not across four-membered rings, and their means are over the atoms other than hydrogen. The mean bond length averages each kind of bond's median, and leaves out bonds to hydrogen. The formation energy is from the elements' crystals and molecules, whose runs had their own cutoff and k-meshes, with no correction. The electrons' responses are plain r²SCAN's. The spectrum is of independent electrons on a finer mesh, with the empty bands raised by HSE06's shift. The index is at 633 nm, from ε∞ in a finite field, with that spectrum's dispersion. A defect's absorption can pull a cell's index below √ε∞.", "check_against_measurements": {"summary": "Against measurements on deposited films, at their measured densities, this method's mean error, and its root-mean-square error in a change, were: Young's modulus 15% high and 31% (9 cases, and 4 with no value); index 31% high and 76% (10 cases, and 7 with no value); dielectric constant κ 4% low and 23% (13 cases, and 1 with no value). Over amorphous materials of all sorts, they were 1% high and 2% for 50 bond lengths, and 1% high and 13% for 53 coordination numbers. The index did no better than predicting no change. No formation energy or thermal conductivity was compared.", "properties": {"Young's modulus": {"bar": "missed, with an error in a change of 31%, against a bar of 22% and 143% for predicting no change", "least_change_taken_as_resolved": "37%"}, "dielectric constant κ": {"bar": "missed, with an error in a change of 23%, against a bar of 15% and 40% for predicting no change", "least_change_taken_as_resolved": "27%"}, "mean bond length": {"bar": "missed, with an error in a change of 2.7% among films, against a bar of 2% and 22% for predicting no change", "least_change_taken_as_resolved": "4%"}, "mean coordination number": {"bar": "missed, with an error in a change of 13% (15% among films), against a bar of 10% and 69% for predicting no change", "least_change_taken_as_resolved": "17%"}}, "failed": {"refractive index": "an error in a change of 76%, against a bar of 3.5% and 18% for predicting no change"}}, "atoms_in_the_cell": {"B": 36, "Si": 64}, "density_g_per_cm3": 2.189, "youngs_modulus_gpa": 127.426, "mean_coordination": 4.56, "mean_bond_length_angstrom": 2.126, "formation_energy_ev_per_atom": 0.279, "pressure_gpa": -4.304, "bulk_modulus_gpa": 73.498, "shear_modulus_gpa": 52.61, "failures": [], "structure_from_the_learned_potential": {"cubic_cell_side_angstrom": 11.837, "positions_angstrom": {"B": [[1.151, 2.403, 6.316], [0.716, 4.311, 3.318], [3.548, 11.815, 9.838], [6.717, 2.656, 10.496], [10.876, 3.409, 1.117], [0.051, 3.712, 6.856], [2.152, 3.541, 8.761], [1.759, 5.284, 2.154], [3.459, 0.673, 0.899], [0.72, 5.807, 0.799], [0.093, 5.789, 2.534], [3.312, 4.532, 5.545], [2.492, 2.388, 7.487], [2.845, 2.908, 5.844], [10.834, 4.337, 2.666], [0.654, 2.788, 0.858], [4.537, 0.171, 11.394], [0.519, 4.304, 8.434], [0.696, 5.418, 7.009], [3.121, 1.152, 11.066], [10.93, 5.226, 1.157], [3.341, 4.143, 7.368], [7.929, 3.044, 9.219], [6.265, 2.974, 8.858], [11.823, 4.316, 11.766], [4.648, 10.573, 10.309], [2.02, 5.216, 8.215], [5.97, 6.32, 8.352], [5.206, 3.506, 10.167], [0.797, 2.57, 8.047], [11.816, 2.836, 2.527], [2.969, 10.18, 9.692], [1.733, 3.317, 2.218], [2.445, 5.624, 6.575], [8.882, 4.546, 9.712], [8.326, 3.343, 10.808]], "Si": [[9.122, 5.813, 6.563], [6.435, 0.921, 11.536], [8.255, 6.323, 4.443], [2.59, 6.616, 9.518], [5.078, 3.95, 2.139], [4.505, 5.316, 4.026], [10.936, 1.294, 3.697], [7.4, 3.609, 1.94], [9.135, 2.333, 4.865], [2.158, 8.211, 4.306], [9.12, 8.212, 9.184], [3.44, 2.11, 2.375], [5.342, 8.849, 11.108], [7.969, 11.355, 10.419], [11.166, 6.927, 6.312], [2.336, 9.715, 7.786], [7.89, 0.895, 6.383], [10.203, 0.316, 10.751], [0.86, 10.792, 1.0], [9.298, 11.701, 2.576], [10.404, 10.552, 0.798], [8.165, 10.384, 6.107], [9.189, 1.948, 8.062], [9.518, 2.276, 0.132], [3.256, 3.082, 10.427], [10.167, 9.214, 7.179], [7.741, 5.011, 11.798], [9.211, 8.517, 1.027], [8.048, 10.02, 3.803], [0.163, 10.9, 7.236], [9.943, 3.627, 6.605], [4.866, 6.787, 10.01], [5.751, 9.016, 3.399], [2.041, 4.245, 0.351], [6.015, 9.839, 6.969], [10.827, 7.019, 10.198], [9.623, 6.397, 0.256], [7.758, 9.132, 11.069], [3.112, 10.641, 1.722], [1.86, 9.509, 11.203], [2.948, 7.633, 6.525], [3.915, 10.927, 6.281], [11.004, 4.718, 9.89], [5.365, 7.568, 6.869], [9.4, 8.15, 3.388], [3.684, 0.83, 7.909], [5.963, 1.313, 7.782], [6.142, 11.063, 8.955], [6.022, 6.989, 4.664], [11.662, 7.383, 3.934], [1.391, 1.032, 0.181], [1.269, 4.265, 5.249], [1.095, 7.293, 11.221], [5.172, 4.507, 8.222], [4.38, 8.518, 1.466], [3.037, 1.213, 4.652], [5.389, 4.975, 11.568], [11.348, 0.97, 8.637], [7.989, 6.133, 8.619], [3.129, 6.703, 2.748], [8.956, 4.272, 3.511], [0.727, 0.65, 5.338], [3.645, 10.095, 4.005], [7.842, 1.365, 1.497]]}}, "structure_relaxed_by_dft": {"cubic_cell_side_angstrom": 11.837, "positions_angstrom": {"B": [[1.126, 2.356, 6.32], [0.738, 4.331, 3.311], [3.53, 11.801, 9.773], [6.694, 2.653, 10.548], [10.879, 3.424, 1.12], [0.029, 3.7, 6.831], [2.158, 3.559, 8.723], [1.784, 5.314, 2.143], [3.494, 0.702, 0.859], [0.721, 5.832, 0.776], [0.111, 5.822, 2.537], [3.317, 4.466, 5.528], [2.47, 2.385, 7.472], [2.842, 2.843, 5.791], [10.856, 4.358, 2.671], [0.659, 2.831, 0.84], [4.518, 0.101, 11.365], [0.493, 4.291, 8.428], [0.673, 5.407, 6.995], [3.133, 1.162, 11.034], [10.931, 5.25, 1.157], [3.313, 4.123, 7.364], [7.921, 3.028, 9.265], [6.265, 2.944, 8.891], [11.81, 4.34, 11.757], [4.651, 10.54, 10.315], [1.978, 5.25, 8.202], [5.969, 6.259, 8.288], [5.205, 3.479, 10.163], [0.787, 2.561, 8.037], [11.837, 2.854, 2.524], [2.951, 10.172, 9.674], [1.755, 3.354, 2.193], [2.456, 5.61, 6.536], [8.813, 4.582, 9.774], [8.374, 3.326, 10.861]], "Si": [[9.125, 5.807, 6.576], [6.451, 0.894, 11.594], [8.266, 6.332, 4.453], [2.548, 6.733, 9.462], [5.119, 3.946, 2.106], [4.523, 5.29, 4.015], [10.933, 1.305, 3.691], [7.447, 3.616, 1.912], [9.128, 2.346, 4.86], [2.166, 8.241, 4.271], [9.093, 8.2, 9.203], [3.437, 2.124, 2.371], [5.406, 8.82, 11.094], [7.965, 11.338, 10.438], [11.147, 6.948, 6.331], [2.281, 9.581, 7.811], [7.907, 0.909, 6.397], [10.207, 0.303, 10.78], [0.898, 10.886, 1.004], [9.311, 11.687, 2.616], [10.418, 10.542, 0.819], [8.133, 10.397, 6.155], [9.185, 1.918, 8.106], [9.531, 2.239, 0.189], [3.223, 3.13, 10.414], [10.112, 9.227, 7.206], [7.811, 5.096, 11.726], [9.212, 8.53, 1.1], [8.066, 10.035, 3.864], [0.145, 10.853, 7.259], [9.904, 3.62, 6.623], [4.842, 6.743, 9.986], [5.777, 9.053, 3.43], [2.02, 4.281, 0.328], [6.008, 9.789, 7.022], [10.821, 7.032, 10.186], [9.649, 6.469, 0.283], [7.813, 9.121, 11.098], [3.204, 10.657, 1.724], [1.898, 9.538, 11.224], [2.969, 7.581, 6.459], [3.884, 10.812, 6.38], [10.97, 4.735, 9.883], [5.35, 7.539, 6.856], [9.386, 8.167, 3.429], [3.664, 0.823, 7.849], [5.93, 1.315, 7.732], [6.166, 11.078, 8.954], [6.031, 6.981, 4.649], [11.652, 7.434, 3.941], [1.369, 1.099, 0.09], [1.254, 4.253, 5.259], [1.069, 7.351, 11.215], [5.157, 4.473, 8.191], [4.439, 8.515, 1.454], [2.959, 1.138, 4.572], [5.45, 4.983, 11.594], [11.368, 0.936, 8.675], [7.982, 6.136, 8.618], [3.166, 6.726, 2.733], [8.972, 4.303, 3.51], [0.674, 0.59, 5.341], [3.681, 10.17, 4.063], [7.846, 1.349, 1.553]]}}, "run_times": ["melt and quenches on learned NEPs in LAMMPS, and an anneal on PET-MAD-S 1.6, 6 runs (100 atoms): 2,131 to 3,939 s each on 4 vCPUs (AMD EPYC, Intel Xeon).", "r²SCAN+rVV10 relaxation in VASP, 6 runs (100 atoms): 269 to 835 s each on 16 vCPUs (AMD EPYC, Intel Xeon).", "r²SCAN response to a field in VASP (100 atoms): 1,363 s on 16 vCPUs (AMD EPYC).", "r²SCAN+rVV10 force constants in VASP (100 atoms): 461 s on 16 vCPUs (AMD EPYC).", "r²SCAN+rVV10 elastic constants in VASP, 6 runs (100 atoms): 443 to 701 s each on 16 vCPUs (AMD EPYC, Intel Xeon).", "HSE06 levels in VASP, 4 runs (100 atoms): 67 to 108 s each on 16 vCPUs (AMD EPYC).", "r²SCAN optical spectrum in VASP, 4 runs (100 atoms): 266 to 548 s each on 16 vCPUs (AMD EPYC, Intel Xeon).", "r²SCAN response to a field in VASP, with no result, 3 runs: 38 to 2,167 s each on 16 vCPUs (Intel Xeon)."]}